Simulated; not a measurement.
{"formula": "Ca4MgPd5", "space_group": "P4/mmm", "property": "optical response and colour of a metal", "method": {"name": "r²SCAN", "program": "dft", "known_error": "In our tests on 21 metals, its reflectance near 633 nm missed the measured one by 4 percentage points in the median, but by 19 to 28 in copper, TiN and AuAl₂, and in an earlier test by 38 in VN."}, "notes": ["The spectrum is that of independent particles, without local fields or spin–orbit coupling. The free electrons' damping isn't calculated, but taken as 0.1 eV. The transitions between bands are smeared by 0.1 eV, and their lifetimes, which would smooth peaks and dips, are left out.", "A reflectance is a flat surface's at normal incidence, and the colour is that of its mirror reflection in daylight. They and ε are means over polarisations. The film is free-standing and has that mean ε, and the sunlight is AM1.5G. The sphere is far smaller than the wavelength, and a value for a range is a mean over photon energy.", "The lowest plasmon is taken as the first energy at which ε₁ rises through zero with an ε₂ under 2, or under 5 if that zero is sharp. The strongest peak of energy loss can lie far higher. Over 8 eV ε₁ often grazes zero, so the plasmon can be many eV wide, and another zero could have counted. Its energy hasn't been tested against measurement."], "values": {"unscreened_plasma_energy_of_free_electrons_eV": 4.92, "least_unscreened_plasma_energy_over_polarisations_eV": 4.6, "polarisation_of_plasmon_and_onset": "none, as they are those of the mean ε", "lowest_plasmon_eV": 9.45, "interband_onset_eV": null, "reflectance_percent": {"450 nm": 52, "550 nm": 64, "633 nm": 74, "650 nm": 74}, "permittivity_at_633_nm": {"ε1": -11, "ε2": 7.9}, "interband_ε2": {"0.5 eV": 52, "0.75 eV": 53, "1 eV": 43, "1.25 eV": 19, "1.5 eV": 11, "2 eV": 6.9, "3 eV": 5.2, "5 eV": 3.6}, "plasmonic_quality_−ε1/ε2_at_633_nm": 1.4, "colour_CIELAB": {"L*": 84, "a*": 3, "b*": 12, "C*": 13}, "sunlight_absorbed_by_an_opaque_piece_percent": 29, "daylight_through_a_10_nm_film_percent": 48, "width_of_hyperbolic_range_eV": 0.0, "absorption_of_a_small_sphere_in_water_um2_per_um3": {"400 to 700 nm": 38, "700 to 1350 nm": 4.2}, "mean_interband_ε2_from_800_to_2500_nm": 35}, "structure": {"cell": {"a": 3.421, "c": 17.387}, "sites": [["Ca", "2g", 0, 0, 0.1896], ["Ca", "2g", 0, 0, 0.3964], ["Mg", "1a", 0, 0, 0], ["Pd", "1d", 0.5, 0.5, 0.5], ["Pd", "2h", 0.5, 0.5, 0.0817], ["Pd", "2h", 0.5, 0.5, 0.2926]], "relaxed_in": "r²SCAN", "starting_structure": "a calculated one from the Alexandria database"}, "ground_state": {"method": "r²SCAN", "program": "dft", "energy_above_hull_meV_per_atom": 36, "magnetic_order": "none"}, "notes_on_the_results": {"notes": ["The free electrons' plasma energy is 4.92 eV (5.1 across c and 4.6 along c). The mean ε₁ first rises through zero at 4.50 eV, but with an ε₂ of 3.6 that is too damped to count as a plasmon. With such a loss a zero counts only if its width is under a fifth of its energy, and this one's width is more than that energy. The lowest zero that is sharp, or has little loss, is the plasmon at 9.45 eV.", "Up to 8 eV, the mean ε₂ of the transitions between bands has a local peak of 5.4 at 6.0 eV. It is already over 1 at 0.3 eV, the lowest energy that is looked at, so no onset is given. A clear window, in which it stays under 1 just above the plasmon, is looked for only where the plasmon lies under 5 eV.", "At 633 nm, depending on the polarisation, it reflects 76% across c and 68% along c, a contrast of 8 points.", "Between 0.5 and 5 eV, a small sphere of it in water absorbs with its most prominent peak at 3.40 eV, where its cross-section for each volume is 74 μm² per μm³ and ε is −2.3 + 4.2i for the polarisation that absorbs most. The sphere's plasmon needs ε₁ near −3.5 and a small ε₂.", "From 6.08 eV to 6.40 eV, ε₁ is negative for one polarisation and positive for another, and that is the widest of several such stretches. But to count as hyperbolic it has to be larger in size than ε₂ in both, and no such range is 0.05 eV wide. Within that stretch it comes nearest at 6.20 eV, where ε is −0.59 + 4.9i across c and 1.5 + 5.2i along c."]}, "run_times": {"this_property": ["r²SCAN single point with independent-particle optics (10 atoms, 324 k-points, 162-point k-mesh for the optics, 176 bands, k·p interpolation between the k-points): 2.1 min on 4 vCPUs (AMD EPYC)."]}}